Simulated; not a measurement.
{"formula": "Ca4Bi1.467As0.533O", "space_group": "I4/mmm", "property": "random alloy", "of": {"alloy": "Ca4(Bi1-xAsx)2O", "x": 0.267}, "method": {"name": "r²SCAN+rVV10 on a special quasirandom cell of 105 atoms, at 0 K and without the entropy of mixing; the gap is HSE06's without spin–orbit coupling, self-consistent on one k-point, plus what a dense mesh adds in the end members, and with degenerate band edges averaged", "program": "The DFT code, and icet 4.0 for the arrangement", "known_error": "In our tests on 56 compounds of Tl, Pb or Bi, HSE06 without spin–orbit coupling missed the measured gap by 0.5 eV on average, and was usually too wide; in 15 alloys, mostly of tetrahedral semiconductors, its bowing was 0.2 eV off on average."}, "notes": ["A point with no name holds a band edge of an end member, and in the alloy may lie on a valley's slope.", "The distances are means over each shared site's 9 nearest atoms.", "Coordinates of k are in the reciprocal axes of the conventional cell."], "values": {"band_gap_eV": 1.56, "band_gap_with_spin_orbit_eV": 1.12, "gap_type": "indirect", "valence_top_at": "Γ", "conduction_bottom_at": "zone-boundary point k = (0, 0, 1)", "least_direct_gap_eV": 1.82, "gaps_to_the_conduction_edge_at_other_points_eV": {"near k = (0, 0, 0.48)": 1.71}, "bowing_at_this_x_eV": -0.02, "bowing_with_spin_orbit_eV": 0.17, "end_members_gaps_in_this_structure_eV": {"Ca4Bi2O": 1.42, "Ca4As2O": 1.93}, "mixing_energy_meV_per_atom": 8.3, "interaction_parameter_eV_per_shared_site": 0.148, "formation_energy_eV_per_atom": -1.807, "density_g_per_cm3": 4.93, "volume_Å3_per_atom": 25.17, "volume_above_vegards_law_percent": 0.4, "mean_nearest_neighbour_distances_Å": {"Ca–Bi": 3.3, "Ca–As": 3.19}}, "structure": {"cell": {"a": 4.653, "c": 16.279}, "sites": [["Ca", "4c", 0, 0.5, 0], ["Ca", "4e", 0, 0, 0.1673], [{"Bi": 0.733, "As": 0.267}, "4e", 0, 0, 0.3608], ["O", "2a", 0, 0, 0]], "relaxed_in": "r²SCAN+rVV10", "starting_structure": "one between the relaxed Ca4Bi2O and Ca4As2O, both begun in the structure of Ca4Bi2O, which is a calculated one from the Materials Project"}, "ground_state": {"method": "r²SCAN+rVV10", "program": "dft", "energy_above_hull_meV_per_atom": 8}, "notes_on_the_results": {"notes": ["The gap with spin–orbit coupling is HSE06's, less the 0.44 eV that the coupling takes from r²SCAN+rVV10's gap in this cell.", "The structure is the supercell's average, in Ca4Bi2O's symmetry, and the atoms lie up to 0.35 Å from its sites. A learned potential took the relaxation's first steps, and DFT finished it.", "The formation energy is relative to fcc Ca, rhombohedral Bi, grey As and O₂ molecules."]}, "run_times": {"this_property": ["r²SCAN+rVV10 single point, 3 runs (7 atoms): from 3 s (36 k-points) to 7 s (243 k-points) on 4 vCPUs, summing to 15 s.", "r²SCAN+rVV10 relaxation (7 atoms, 75 k-points, 4 steps): 7 s on 4 vCPUs (Intel Xeon 6975P-C).", "r²SCAN+rVV10 single point with band energies, 3 runs (7 atoms, 75 k-points): from 4 s (bands at 12 k-points) to 10 s (bands at 39 k-points) on 4 vCPUs, summing to 19 s.", "r²SCAN+rVV10+SOC single point with band energies, 2 runs (7 atoms, 36 k-points): 10 s (with a search for the band edges over many further k-points) and 11 s (bands at 10 k-points) on 4 vCPUs.", "The learned potential PET-MAD, first guess at the structure, which DFT may not use (7 atoms): 10 s on 4 vCPUs (AMD EPYC).", "r²SCAN+rVV10 single point, 4 runs (7 atoms): from 9 s (75 k-points, spin-polarised) to 17 s (120 k-points) on 4 vCPUs (Intel Xeon), summing to 51 s.", "r²SCAN+rVV10 relaxation (7 atoms, 75 k-points, 5 steps): 11 s on 4 vCPUs (Intel Xeon).", "r²SCAN+rVV10 relaxation (105 atoms, 2×2×2 k-mesh, 6 steps): 4.2 min on 16 vCPUs (Intel Xeon).", "r²SCAN+rVV10 single point with band energies, 8 runs (7 atoms): from 7 s (75 k-points, bands at 6 k-points) to 14 s (75 k-points, bands at 55 k-points) on 4 vCPUs (Intel Xeon), summing to 74 s.", "r²SCAN+rVV10 single point with band energies (105 atoms, 1 k-point, bands at 3 k-points): 1.7 min on 16 vCPUs (Intel Xeon).", "The learned potential PET-MAD, relaxations of the shaken end members, with the choice of their supercell (105 atoms): 57 s on 4 vCPUs (AMD EPYC).", "HSE06 single point with band energies, 4 runs (7 atoms, bands at 4 k-points): from 13 s (75 k-points) to 23 s (147 k-points) on 16 vCPUs (Intel Xeon), summing to 75 s.", "icet and the learned potential PET-MAD, search for a special quasirandom structure, and its relaxation to start DFT from (105 atoms): 82 s on 4 vCPUs (AMD EPYC).", "r²SCAN+rVV10+SOC single point with band energies, 2 runs (7 atoms, 15 k-points, bands at 4 k-points): 17 to 18 s each on 4 vCPUs (Intel Xeon).", "r²SCAN+rVV10+SOC single point with band energies (105 atoms, 1 k-point, bands at 2 k-points): 5.3 min on 16 vCPUs (Intel Xeon).", "HSE06 single point with unfolded bands (105 atoms, 1 k-point, bands at 3 k-points): 53 min on 32 vCPUs (Intel Xeon).", "Together these used 32 vCPU-hours.", "Of these, the runs added for a random alloy's supercell (methods run: r²SCAN+rVV10, a learned potential, HSE06, r²SCAN+rVV10+SOC) used 32 vCPU-hours.", "A calculation may also rest on runs that weren't added for it.", "Its runs, timed or not, include those on its pure end members."]}}